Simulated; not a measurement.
{"formula": "Sr2EuMoO6", "space_group": "P2_1/c", "property": "magnetic ground state among collinear orders", "method": {"name": "r²SCAN", "program": "dft", "known_error": "On compounds whose moments are Eu's in our tests, it told rightly whether a magnet has a net moment or is an antiferromagnet in 40 of 65, gave a net moment to 25 of the 51 antiferromagnets, and gave moments to all 6 that have no magnetic order. Its competing phases and elements may have used one too. Put on one zero, their energies agreed within 0.13 meV per atom in nine of ten, but about one magnetic run in fifty ended in another state."}, "notes": ["The moments are spins alone, and a site's is that within a sphere whose radius is about 0.4 of its atom's shortest bond.", "The polarisation is averaged over about 0.1 eV.", "r²SCAN can make the volume of a compound of divalent Eu 5% too small. It also binds trivalent Eu too weakly, by about 0.6 eV for each Eu atom beyond its usual error, in our test against measurement.", "r²SCAN can choose the wrong magnetic order in a metal."], "caution": "Some of these results are doubtful; see the notes after them.", "values": {"magnetic_order": "ferromagnetic", "kind_of_order_is_decided_in_this_method": true, "net_moment_μB_per_formula_unit": 7.0, "magnetisation_T": 0.57, "site_moments_μB": {"Eu": 6.32, "Mo": 0.28}, "spin_polarisation_at_fermi_level_percent": 100, "whole_band_gap_of_the_insulating_spin_eV": 3.13, "list_of_orders": [{"order": "parallel spins", "energy_meV_per_magnetic_atom": 0}, {"order": "spins opposed in none of the Eu–Eu pairs at 5.82 Å, half at 5.86 Å and none at 5.96 Å", "energy_meV_per_magnetic_atom": 21}, {"order": "spins opposed in none of the Eu–Eu pairs at 5.82 Å, 1/4 at 5.86 Å and half at 5.96 Å", "energy_meV_per_magnetic_atom": 26}, {"order": "spins opposed in none of the Eu–Eu pairs at 5.82 Å, all at 5.86 Å and none at 5.96 Å", "energy_meV_per_magnetic_atom": 31}, {"order": "spins opposed in all of the Eu–Eu pairs at 5.82 Å, half at 5.86 Å and all at 5.96 Å", "energy_meV_per_magnetic_atom": 32}]}, "structure": {"cell": {"a": 5.817, "b": 5.959, "c": 10.091, "beta": 124.82}, "sites": [["Sr", "4e", 0.261, 0.0464, 0.749], ["Eu", "2a", 0, 0, 0], ["Mo", "2d", 0.5, 0, 0.5], ["O", "4e", 0.1851, 0.0317, 0.2757], ["O", "4e", 0.2749, 0.6845, 0.0444], ["O", "4e", 0.3739, 0.2309, 0.0526]], "relaxed_in": "r²SCAN", "starting_structure": "a calculated one from the Open Quantum Materials Database"}, "ground_state": {"method": "r²SCAN", "program": "dft", "energy_above_hull_meV_per_atom": 0}, "notes_on_the_results": {"notes": ["By their coarse meshes of k-points, the list's energies can be several meV off.", "Its Eu has a moment of about 6 μB, which marks it as trivalent, or nearly so. The real trivalent ion has no moment in its ground state, since its orbital moment, which is left out here, cancels its spin. r²SCAN also puts its one empty majority-spin 4f level at or just above the Fermi level, which closes any real gap or makes it far too narrow.", "This is the lowest state found from nine collinear starts. The list's distances and energies, per Eu, are from rougher runs with fewer k-points, on the structure relaxed from parallel spins. With the two compared states relaxed and with the full k-points, the best other state of short period lies 28 meV per Eu higher. An order that turns over less often, as with two layers up and two down, lies closer to parallel spins, at +19.2 meV per Eu with the full k-points, but isn't counted as the best other state. At least one more order whose period is longer than the shortest in its direction lies closer too, and isn't counted either. The list leaves out further states, from +39 up.", "It is a half-metal, with its gap in the minority spin. r²SCAN puts europium's filled 4f states too high, which often closes a gap, and then makes its magnetic order and spin polarisation unreliable. In that functional the crystal's electrons nearly fill whole bands, so the real one may well be a semiconductor."]}}